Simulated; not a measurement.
{"series": "A radical breaks one of a surface atom's bonds (the etchant: Br; the surface: Si(111), with one F on each top Si atom; the site: 1; the atom's end groups at first: F; the atom that the radical attacks: the reacting one; the kind of bond: one to the solid; the earlier steps' gas: F₂)", "what_changes": "the number of earlier steps on that atom", "about": "These values are gathered from the members' own records, and the series may have further members that aren't given here. A pair of members is compared in the methods that have both. The methods disagree on it if two put it in opposite orders, each by more than any stated margin, and it's otherwise too close to tell if one is within that margin. Signs are counted likewise. A percentage is null where the mean size is within the margin. Agreement between methods doesn't show that they're right.", "quantities": [{"quantity": "the reaction energy, in eV", "methods_and_checks": ["Plane-wave PAW DFT on slabs in the DFT code, with no zero-point terms. A learned potential proposed the structures, r²SCAN+rVV10 converged them, and any other method is a single point on those. For five abstractions of H from silanes and germane by H or Br atoms in the gas, whose measured activation energies are 0.03 to 0.22 eV, r²SCAN+rVV10 and HSE06-D3(BJ) gave no barrier, and CCSD(T) on r²SCAN+rVV10's paths was 67% too low, so all missed our mark. The highest step of one atom's removal didn't predict the measured activation energies of eight whole etches of Si and SiO₂, and missed our mark. Three of those, all by halogens or their atoms, had a stage for which no path to a stable product was found, and the other five were off by 0.8 eV on average (about 80%). RPBE has no dispersion term, so can put a state that dispersion binds, as it does a large adsorbed molecule, far too high. The methods' agreement is therefore also counted without it. A value “on a cluster” is a hybrid's on the slab, corrected to the named method on a cluster that is cut from it, and so isn't independent of that hybrid's."], "members": [{"member": "0, (*Si)₃SiF, bond to *Si (a back bond)", "note": "Its own record lists a doubt. One of its states has partly filled levels, and so no true spin state.", "r²SCAN+rVV10": -1.16, "CCSD(T) on a cluster": -0.8, "HSE06-D3(BJ)": -1.01, "rev-vdW-DF2": -1.16, "RPBE": -0.49, "ωB97M-V on a cluster": -0.85}, {"member": "1, (*Si)₂SiF₂, bond to *Si (a back bond)", "note": "Its own record lists a doubt. In the surface before the step F74 lies 1.7 Å under Si46, where it may not get directly from the gas.", "r²SCAN+rVV10": -1.75, "CCSD(T) on a cluster": -1.53, "HSE06-D3(BJ)": -1.64, "rev-vdW-DF2": -1.64, "RPBE": -1.29, "ωB97M-V on a cluster": -1.52}, {"member": "2, (*Si)SiF₃, bond to *Si (a back bond)", "note": "Its own record lists a doubt. In the surface before the step F74 lies 2.4 Å under Si46, where it may not get directly from the gas. Earlier steps left its group in a pit, and the value includes the relief of any strain there.", "r²SCAN+rVV10": -2.12, "CCSD(T) on a cluster": -2.17, "HSE06-D3(BJ)": -2.15, "rev-vdW-DF2": -2.15, "RPBE": -2.86, "ωB97M-V on a cluster": -2.08}], "agreement": {"margin": 0.03, "all methods but CCSD(T) on a cluster and RPBE and ωB97M-V on a cluster": {"on_each_member's_sign": {"agree": 3, "disagree": 0}, "on_each_pair's_order": {"agree": 3, "disagree": 0}}, "all methods": {"on_each_member's_sign": {"agree": 3, "disagree": 0}, "on_each_pair's_order": {"agree": 3, "disagree": 0}}, "HSE06-D3(BJ) against r²SCAN+rVV10": {"on_each_member's_sign": {"agree": 3, "disagree": 0}, "on_each_pair's_order": {"agree": 3, "disagree": 0}, "mean_difference": 0.0767, "mean_absolute_difference_as_percent_of_the_mean_size": 5.8, "mean_absolute_difference_in_changes_between_members_as_percent_of_their_mean_size": 18.7}, "rev-vdW-DF2 against r²SCAN+rVV10": {"on_each_member's_sign": {"agree": 3, "disagree": 0}, "on_each_pair's_order": {"agree": 3, "disagree": 0}, "mean_difference": 0.0267, "mean_absolute_difference_as_percent_of_the_mean_size": 2.8, "mean_absolute_difference_in_changes_between_members_as_percent_of_their_mean_size": 14.6}, "CCSD(T) on a cluster against r²SCAN+rVV10": {"on_each_member's_sign": {"agree": 3, "disagree": 0}, "on_each_pair's_order": {"agree": 3, "disagree": 0}, "mean_difference": 0.177, "mean_absolute_difference_as_percent_of_the_mean_size": 12.5, "mean_absolute_difference_in_changes_between_members_as_percent_of_their_mean_size": 42.7}, "RPBE against r²SCAN+rVV10": {"on_each_member's_sign": {"agree": 3, "disagree": 0}, "on_each_pair's_order": {"agree": 3, "disagree": 0}, "mean_difference": 0.13, "mean_absolute_difference_as_percent_of_the_mean_size": 37.2, "mean_absolute_difference_in_changes_between_members_as_percent_of_their_mean_size": 146.9}, "ωB97M-V on a cluster against r²SCAN+rVV10": {"on_each_member's_sign": {"agree": 3, "disagree": 0}, "on_each_pair's_order": {"agree": 3, "disagree": 0}, "mean_difference": 0.193, "mean_absolute_difference_as_percent_of_the_mean_size": 11.5, "mean_absolute_difference_in_changes_between_members_as_percent_of_their_mean_size": 28.1}}}, {"quantity": "the adsorption energy, in eV", "methods_and_checks": ["Plane-wave PAW DFT on slabs in the DFT code, with no zero-point terms. A learned potential proposed the structures, r²SCAN+rVV10 converged them, and any other method is a single point on those. For five abstractions of H from silanes and germane by H or Br atoms in the gas, whose measured activation energies are 0.03 to 0.22 eV, r²SCAN+rVV10 and HSE06-D3(BJ) gave no barrier, and CCSD(T) on r²SCAN+rVV10's paths was 67% too low, so all missed our mark. The highest step of one atom's removal didn't predict the measured activation energies of eight whole etches of Si and SiO₂, and missed our mark. Three of those, all by halogens or their atoms, had a stage for which no path to a stable product was found, and the other five were off by 0.8 eV on average (about 80%). RPBE has no dispersion term, so can put a state that dispersion binds, as it does a large adsorbed molecule, far too high. The methods' agreement is therefore also counted without it. A value “on a cluster” is a hybrid's on the slab, corrected to the named method on a cluster that is cut from it, and so isn't independent of that hybrid's."], "members": [{"member": "1, (*Si)₂SiF₂, bond to *Si (a back bond)", "note": "Its own record lists a doubt. In the surface before the step F74 lies 1.7 Å under Si46, where it may not get directly from the gas.", "r²SCAN+rVV10": -0.17, "CCSD(T) on a cluster": -0.1, "HSE06-D3(BJ)": -0.13, "rev-vdW-DF2": -0.19, "RPBE": 0.14, "ωB97M-V on a cluster": -0.12}, {"member": "2, (*Si)SiF₃, bond to *Si (a back bond)", "note": "Its own record lists a doubt. In the surface before the step F74 lies 2.4 Å under Si46, where it may not get directly from the gas. Earlier steps left its group in a pit, and the value includes the relief of any strain there.", "r²SCAN+rVV10": -0.13, "CCSD(T) on a cluster": -0.1, "HSE06-D3(BJ)": -0.13, "rev-vdW-DF2": -0.14, "RPBE": 0.06, "ωB97M-V on a cluster": -0.12}], "agreement": {"margin": 0.03, "all methods but CCSD(T) on a cluster and RPBE and ωB97M-V on a cluster": {"on_each_member's_sign": {"agree": 2, "disagree": 0}, "on_each_pair's_order": {"agree": 0, "disagree": 0, "too_close_to_tell": 1}}, "all methods": {"on_each_member's_sign": {"agree": 0, "disagree": 2}, "on_each_pair's_order": {"agree": 0, "disagree": 1}}, "HSE06-D3(BJ) against r²SCAN+rVV10": {"on_each_member's_sign": {"agree": 2, "disagree": 0}, "on_each_pair's_order": {"agree": 0, "disagree": 0, "too_close_to_tell": 1}, "mean_difference": 0.02, "mean_absolute_difference_as_percent_of_the_mean_size": 13.3, "mean_absolute_difference_in_changes_between_members_as_percent_of_their_mean_size": 100.0}, "rev-vdW-DF2 against r²SCAN+rVV10": {"on_each_member's_sign": {"agree": 2, "disagree": 0}, "on_each_pair's_order": {"agree": 1, "disagree": 0}, "mean_difference": -0.015, "mean_absolute_difference_as_percent_of_the_mean_size": 10.0, "mean_absolute_difference_in_changes_between_members_as_percent_of_their_mean_size": 25.0}, "CCSD(T) on a cluster against r²SCAN+rVV10": {"on_each_member's_sign": {"agree": 2, "disagree": 0}, "on_each_pair's_order": {"agree": 0, "disagree": 0, "too_close_to_tell": 1}, "mean_difference": 0.05, "mean_absolute_difference_as_percent_of_the_mean_size": 33.3, "mean_absolute_difference_in_changes_between_members_as_percent_of_their_mean_size": 100.0}, "RPBE against r²SCAN+rVV10": {"on_each_member's_sign": {"agree": 0, "disagree": 2}, "on_each_pair's_order": {"agree": 0, "disagree": 1}, "mean_difference": 0.25, "mean_absolute_difference_as_percent_of_the_mean_size": 166.7, "mean_absolute_difference_in_changes_between_members_as_percent_of_their_mean_size": 300.0}, "ωB97M-V on a cluster against r²SCAN+rVV10": {"on_each_member's_sign": {"agree": 2, "disagree": 0}, "on_each_pair's_order": {"agree": 0, "disagree": 0, "too_close_to_tell": 1}, "mean_difference": 0.03, "mean_absolute_difference_as_percent_of_the_mean_size": 20.0, "mean_absolute_difference_in_changes_between_members_as_percent_of_their_mean_size": 100.0}}}]}